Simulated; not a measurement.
{"formula": "Pu(SeO3)2", "space_group": "P2_1/c", "property": "orbital make-up of the electronic states", "method": {"name": "r²SCAN+U (U = 1 eV on Pu), with Löwdin's projections of the states", "program": "dft", "known_error": "We haven't tested it with a U on an f shell, and without a U another choice of orbitals often changes a share by 10 to 60% of itself, and typically moves a centre by 0.1 eV, or by 0.3 for an early metal's d and 0.7 for a metal's p."}, "notes": ["The DFT code projects the states on free atoms' orbitals, made orthogonal by Löwdin's method, and our own script averages over energy, so counts and shares are approximate.", "A shell's centre is the mean energy of the middle 80% of its filled states, over all its element's atoms, and its marks are the means around their 10% and 90% points. Its count includes its share of the bonds, so a formally empty shell has one too.", "What a shell has below the lowest energy that is counted, as in the 2s bands of N, O and F, is left out, so its count can be short.", "Energies are from the valence-band top, and states are counted down to −12 eV. A shell may have gaps between its marks, so its centre is a mean and needn't be a level. Weight in a distant band can pull a mark far out, and the centre too.", "The U lowers the filled states of the shell that it acts on and raises the empty ones, so these figures depend on its size.", "In reality the 5f states of Pu are much changed by spin–orbit coupling and by correlation, which are left out, so their figures are only a rough guide.", "The shares of the highest filled and the lowest empty state are means over any states that are degenerate with them. Those within 0.3 eV can differ, since a flatter band nearby can outweigh that state.", "The rest of the states lies in shells that aren't named, such as most elements' outer s, or in no orbital, as between the atoms. Most metals' empty p shells aren't projected on, so their neighbours' counts and shares take in part of that weight.", "The d shell of Pu is wide enough to take in part of the neighbours' states, so its weight in the filled states can be too high.", "These states are calculated without spin–orbit coupling, which would split Se 4p.", "The remaining notes are on the crystal's structure and ground state.", "r²SCAN+U can choose the wrong magnetic order, or give one to a crystal that really has none."], "caution": "The crystal's structure or ground state is in some doubt; see the notes after the results.", "structure": {"cell": {"a": 7.03, "b": 10.748, "c": 8.551, "beta": 125.18}, "sites": [["Pu", "4e", 0.2453, 0.0969, 0.489], ["Se", "4e", 0.1967, 0.7136, 0.9289], ["Se", "4e", 0.2874, 0.0726, 0.0668], ["O", "4e", 0.0125, 0.5999, 0.9186], ["O", "4e", 0.051, 0.7441, 0.1984], ["O", "4e", 0.1648, 0.098, 0.1874], ["O", "4e", 0.3783, 0.5995, 0.9436], ["O", "4e", 0.4157, 0.2143, 0.0999], ["O", "4e", 0.4712, 0.0157, 0.7833]], "relaxed_in": "r²SCAN+U (U = 1 eV on Pu)", "starting_structure": "a calculated one from the Materials Project"}, "values": {"filled_shells": {"Pu 6d": {"electrons_per_atom": 1.4, "centre_eV": -3.83, "lower_mark_eV": -7.4, "upper_mark_eV": -1.3}, "Pu 5f": {"electrons_per_atom": 4.7, "centre_eV": -1.59, "lower_mark_eV": -3.3, "upper_mark_eV": -0.5}, "Se 4p": {"electrons_per_atom": 2.1, "centre_eV": -4.81, "lower_mark_eV": -6.3, "upper_mark_eV": -1.2}, "O 2p": {"electrons_per_atom": 4.8, "centre_eV": -2.71, "lower_mark_eV": -6.1, "upper_mark_eV": -0.7}}, "shares_within_0.3_eV_of_the_valence_band_top_percent": {"O 2p": 62, "Pu 5f": 21, "Se 4p": 8, "Pu 6d": 1, "the rest": 8}, "shares_within_0.3_eV_of_the_conduction_band_bottom_percent": {"Pu 5f": 88, "O 2p": 7, "Se 4p": 1, "Pu 6d": 1, "the rest": 3}, "shares_of_the_highest_filled_state_percent": {"O 2p": 61, "Pu 5f": 19, "Se 4p": 9, "Pu 6d": 1, "the rest": 9}, "shares_of_the_lowest_empty_state_percent": {"Pu 5f": 93, "O 2p": 4, "Se 4p": 1, "Pu 6d": 1, "the rest": 2}, "other_spins_edge_below_the_valence_band_top_eV": 0.22, "other_spins_edge_above_the_conduction_band_bottom_eV": 1.06, "top_and_bottom_have_opposite_spins": false}, "ground_state": {"method": "r²SCAN+U", "program": "dft", "energy_above_hull_meV_per_atom": 0, "magnetic_order": "ferromagnetic", "kind_of_order_is_decided_in_this_method": false}, "notes_on_the_results": {"notes": ["The remaining notes are on the crystal's structure and ground state.", "The ground state's moments on plutonium are the spins alone, without the orbital moments that spin–orbit coupling brings. The real moments on plutonium, and their order, may be quite different, or they may vanish.", "The magnetic order is undecided, since the lowest states are too close to rank with confidence.", "The gap depends on the order: in r²SCAN+U and on the same k-points, another state, with opposed spins and no net moment, has a gap that is 0.17 eV wider.", "The electrons with a U may settle in several states, and this is the lowest that a search found in this cell."]}, "run_times": {"this_property": ["r²SCAN+U single point with density of states (36 atoms, 48 k-points, 432-point k-mesh for the density of states, spin-polarised): 6.2 min on 16 vCPUs (AMD EPYC)."]}}